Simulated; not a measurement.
{"formula": "YScGe2O7", "space_group": "C2", "property": "orbital make-up of the electronic states", "method": {"name": "r²SCAN, with Löwdin's projections of the states", "program": "our DFT code", "known_error": "In our tests on 61 crystals, our DFT code and VASP agreed within 0.05 eV on a centre and 1 point on a share nine times in ten, but another choice of orbitals often changes a share by 10 to 60% of itself, and typically moves a centre by 0.1 eV, or by 0.3 for an early metal's d and 0.7 for a metal's p."}, "notes": ["Our DFT code projects the states on free atoms' orbitals, made orthogonal by Löwdin's method, and our own script averages over energy, so counts and shares are approximate.", "A shell's centre is the mean energy of the middle 80% of its filled states, over all its element's atoms, and its marks are the means around their 10% and 90% points. Its count includes its share of the bonds, so a formally empty shell has one too.", "What a shell has below the lowest energy that is counted, as in the 2s bands of N, O and F, is left out, so its count can be short.", "Energies are from the valence-band top, and states are counted down to −12 eV, or −17 for Ge 4s. A shell may have gaps between its marks, so its centre is a mean and needn't be a level. Weight in a distant band can pull a mark far out, and the centre too.", "The shares of the highest filled and the lowest empty state are means over any states that are degenerate with them. Those within 0.3 eV can differ, since a flatter band nearby can outweigh that state.", "The d shells of Y and Sc are wide enough to take in part of the neighbours' states, so their weight in the filled states can be too high.", "The remaining notes are on the crystal's structure and ground state.", "The gap in r²SCAN is typically 20 to 30% too narrow, by our tests."], "caution": "Some of these results are doubtful; see the notes after them.", "values": {"filled_shells": {"Y 4d": {"electrons_per_atom": 1.1, "centre_eV": -2.38, "lower_mark_eV": -4.7, "upper_mark_eV": -0.8}, "Sc 3d": {"electrons_per_atom": 1.1, "centre_eV": -2.35, "lower_mark_eV": -4.6, "upper_mark_eV": -0.8}, "Ge 4s": {"electrons_per_atom": 0.5, "centre_eV": -6.7, "lower_mark_eV": -7.6, "upper_mark_eV": -4.9}, "Ge 4p": {"electrons_per_atom": 1.0, "centre_eV": -3.66, "lower_mark_eV": -4.9, "upper_mark_eV": -2.2}, "O 2p": {"electrons_per_atom": 5.0, "centre_eV": -1.92, "lower_mark_eV": -4.8, "upper_mark_eV": -0.4}}, "shares_within_0.3_eV_of_the_valence_band_top_percent": {"O 2p": 97, "Y 4d": 1, "Sc 3d": 1, "the rest": 1}, "shares_within_0.3_eV_of_the_conduction_band_bottom_percent": {"Ge 4s": 20, "O 2p": 11, "Ge 4p": 3, "Sc 3d": 2, "Y 4d": 1, "the rest": 62}, "shares_of_the_highest_filled_state_percent": {"O 2p": 97, "Y 4d": 1, "Sc 3d": 1, "the rest": 1}, "shares_of_the_lowest_empty_state_percent": {"Ge 4s": 19, "O 2p": 9, "Ge 4p": 2, "Y 4d": 1, "the rest": 68}}, "structure": {"cell": {"a": 6.824, "b": 8.824, "c": 4.885, "beta": 101.49}, "sites": [["Y", "2a", 0, 0, 0], ["Sc", "2a", 0, 0.6088, 0], ["Ge", "4c", 0.2279, 0.292, 0.4137], ["O", "2b", 0, 0.2335, 0.5], ["O", "4c", 0.1023, 0.7995, 0.2692], ["O", "4c", 0.214, 0.4584, 0.2174], ["O", "4c", 0.2384, 0.6359, 0.7938]], "relaxed_in": "r²SCAN", "starting_structure": "a calculated one from the Alexandria database"}, "ground_state": {"method": "r²SCAN", "program": "our DFT code", "energy_above_hull_meV_per_atom": 7, "magnetic_order": "none"}, "notes_on_the_results": {"notes": ["The rest of the states lies in shells that aren't named, such as most elements' outer s, or in no orbital, as between the atoms. At the conduction-band bottom it is so large that the named shells are a poor description. Most metals' empty p shells aren't projected on, so their neighbours' counts and shares take in part of that weight."]}, "run_times": {"this_property": ["Our DFT code, r²SCAN single point with density of states (11 atoms, 150 k-points, 1,452-point k-mesh for the density of states): 32 s on 16 vCPUs (AMD EPYC)."]}}